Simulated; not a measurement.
{"formula": "CaY4Te5", "space_group": "I4/m", "property": "plasma frequency and Fermi velocity", "method": {"name": "r²SCAN+rVV10", "program": "The DFT code and BoltzTraP2 26.3.1", "known_error": "In our tests on 28 metals, its plasma frequencies missed the measured ones by 13% in the median and were mostly too high, most of all in the magnets Fe and FeSn, at 1.7 and 2.6 times the measured."}, "notes": ["BoltzTraP2 interpolated the bands from 1998 irreducible k-points. The sums over the Fermi surface are at 300 K, without spin–orbit coupling. The plasma frequency is Drude's, unscreened. All electrons are taken to have one mean free path λ, which isn't calculated. Correlations that make electrons heavier are left out."], "values": {"plasma_frequency_eV": 4.53, "rms_fermi_velocity_1e5_m_per_s": 6.78, "resistivity_times_mean_free_path_1e-16_ohm_m2": 17.3, "lowest_plasma_frequency_eV": 4.22, "highest_plasma_frequency_eV": 5.08, "resistivity_times_mean_free_path_along_best_axis_1e-16_ohm_m2": 14.5, "resistivity_times_mean_free_path_along_worst_axis_1e-16_ohm_m2": 19.1}, "structure": {"cell": {"a": 9.751, "c": 6.16}, "sites": [["Ca", "2a", 0, 0, 0], ["Y", "8h", 0.1998, 0.3982, 0], ["Te", "2b", 0, 0, 0.5], ["Te", "8h", 0.0991, 0.699, 0]], "relaxed_in": "r²SCAN+rVV10", "starting_structure": "a calculated one from the Alexandria database"}, "ground_state": {"method": "r²SCAN+rVV10", "program": "dft", "energy_above_hull_meV_per_atom": 36, "magnetic_order": "none"}, "notes_on_the_results": {"notes": ["The plasma frequency is 4.22 eV in the ab plane and 5.08 along c, with a root mean square of 4.53. On their own k-mesh, these sums have 0.50 states per eV and atom at the Fermi level.", "The resistivity times λ is 19.1 × 10⁻¹⁶ Ω m² in the ab plane and 14.5 along c, with a harmonic mean of 17.3."]}, "run_times": {"this_property": ["r²SCAN+rVV10 single point with band energies, 10 runs (10 atoms, 160 k-points): from 9 s (bands at 42 k-points) to 41 s (bands at 999 k-points) on 16 vCPUs (AMD EPYC), summing to 4.0 min.", "BoltzTraP2, band interpolation and Boltzmann transport, 5 runs (10 atoms, 6 bands): from 5 s (42 irreducible k-points) to 24 s (1,998 irreducible k-points) on 4 vCPUs (AMD EPYC), summing to 48 s.", "Together these used 67 vCPU-minutes."]}}